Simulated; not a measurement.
{"formula": "VO2", "space_group": "C2/m", "property": "orbital make-up of the electronic states", "method": {"name": "r²SCAN+U (U = 1 eV on V), with Löwdin's projections of the states", "program": "our DFT code", "known_error": "In our tests on eleven compounds of Cr to Ni, VASP's U, which acts on other orbitals than our DFT code's, gave the d states 1 to 9 points more of the valence edge, in one made the lowest empty state another band's, and moved the d states' centre up by up to 0.4 eV and the anion's p down by up to 0.6 in the five where those were compared, while another choice of orbitals often changes a share by 10 to 60% of itself."}, "notes": ["Our DFT code projects the states on free atoms' orbitals, made orthogonal by Löwdin's method, and our own script averages over energy, so counts and shares are approximate.", "A shell's centre is the mean energy of the middle 80% of its filled states, over all its element's atoms, and its marks are the means around their 10% and 90% points. Its count includes its share of the bonds, so a formally empty shell has one too.", "What a shell has below the lowest energy that is counted, as in the 2s bands of N, O and F, is left out, so its count can be short.", "Energies are from the valence-band top, and states are counted down to −12 eV. A shell may have gaps between its marks, so its centre is a mean and needn't be a level. Weight in a distant band can pull a mark far out, and the centre too.", "The U lowers the filled states of the shell that it acts on and raises the empty ones, so these figures depend on its size.", "The shares of the highest filled and the lowest empty state are means over any states that are degenerate with them. Those within 0.3 eV can differ, since a flatter band nearby can outweigh that state.", "The rest of the states lies in shells that aren't named, such as most elements' outer s, or in no orbital, as between the atoms. Most metals' empty p shells aren't projected on, so their neighbours' counts and shares take in part of that weight.", "The remaining notes are on the crystal's structure and ground state.", "A crystal with this formula and space group has been made, but this one began from another, predicted structure, and needn't have the same arrangement of atoms.", "r²SCAN+U can choose the wrong magnetic order, or give one to a crystal that really has none.", "A U can give moments to a compound with one d electron that really has none, as it does the metal SrVO₃, and VO₂, whose ions really pair."], "caution": "The crystal's structure or ground state is in some doubt; see the notes after the results.", "structure": {"cell": {"a": 8.987, "b": 8.183, "c": 5.556, "beta": 93.97}, "sites": [["V", "2a", 0, 0, 0], ["V", "2d", 0, 0.5, 0.5], ["V", "8j", 0.2363, 0.1865, 0.2478], ["O", "4i", 0.1134, 0, 0.3063], ["O", "4i", 0.3839, 0, 0.2159], ["O", "8j", 0.1412, 0.1681, 0.9363], ["O", "8j", 0.1409, 0.3299, 0.4118]], "relaxed_in": "r²SCAN+U (U = 1 eV on V)", "starting_structure": "a calculated one from the Alexandria database"}, "values": {"filled_shells": {"V 3d": {"electrons_per_atom": 2.9, "centre_eV": -3.97, "lower_mark_eV": -6.4, "upper_mark_eV": -0.5}, "O 2p": {"electrons_per_atom": 4.9, "centre_eV": -4.27, "lower_mark_eV": -6.3, "upper_mark_eV": -2.3}}, "shares_within_0.3_eV_of_the_valence_band_top_percent": {"V 3d": 69, "O 2p": 29, "the rest": 2}, "shares_within_0.3_eV_of_the_conduction_band_bottom_percent": {"V 3d": 87, "O 2p": 12, "the rest": 2}, "shares_of_the_highest_filled_state_percent": {"V 3d": 61, "O 2p": 34, "the rest": 5}, "shares_of_the_lowest_empty_state_percent": {"V 3d": 92, "O 2p": 7, "the rest": 1}, "other_spins_edge_below_the_valence_band_top_eV": 1.8, "other_spins_edge_above_the_conduction_band_bottom_eV": 0.82, "top_and_bottom_have_opposite_spins": false}, "ground_state": {"method": "r²SCAN+U", "program": "our DFT code", "energy_above_hull_meV_per_atom": 74, "magnetic_order": "ferromagnetic"}, "notes_on_the_results": {"notes": ["The remaining notes are on the crystal's structure and ground state.", "The crystal lies 74 meV per atom above another structure of this formula, one from our own calculations in space group P2_1/c.", "Another structure of this formula, a measured one (COD 3000344) in space group P2_1/c, lies 66 meV per atom below the crystal.", "The electrons with a U may settle in several states, and this is the lowest that a search found in this cell."]}, "run_times": {"this_property": ["Our DFT code, r²SCAN+U single point with density of states (18 atoms, 150 k-points, 810-point k-mesh for the density of states, spin-polarised): 63 s on 16 vCPUs (AMD EPYC)."]}}